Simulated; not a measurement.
{"formula": "Ca2ZnIn5", "space_group": "I4/mmm", "property": "electric field gradients and quadrupole couplings", "method": {"name": "r²SCAN", "program": "dft", "known_error": "In our tests on 74 crystals, 83 quadrupole couplings of various elements lay typically 10% from the measured ones, and within 25% four times in five, though small ones can be far off."}, "notes": ["The gradients are for atoms at rest. Vzz is the tensor's principal value of largest size. A coupling is the size of eQVzz/h, for the isotope's tabulated quadrupole moment Q (Stone, IAEA, INDC(NDS)-0833, 2021). A site's number counts its element's sites in the structure's order.", "Spin–orbit coupling is left out, which can move the gradients at and beside In. In our tests it moved some heavy elements' by next to nothing, and Bi's in Bi₂Se₃ by over half."], "caution": "Some of these results are doubtful; see the notes after them.", "structure": {"cell": {"a": 6.511, "c": 9.255}, "sites": [["Ca", "4c", 0, 0.5, 0], ["Zn", "2a", 0, 0, 0], ["In", "2b", 0, 0, 0.5], ["In", "8f", 0.25, 0.25, 0.25]], "relaxed_in": "r²SCAN", "starting_structure": "a calculated one from the Alexandria database"}, "values": {"sites": {"Ca": {"Vzz_1e21_V_per_m2": 0.11, "asymmetry": 0.53, "isotope": "43Ca", "quadrupole_coupling_size_MHz": 0.106, "highest_NQR_line_MHz": 0.022}, "Zn": {"Vzz_1e21_V_per_m2": null}, "In1": {"Vzz_1e21_V_per_m2": 6.8, "asymmetry": 0.0, "Vzz_axis": "along c", "isotope": "115In", "quadrupole_coupling_size_MHz": 127, "highest_NQR_line_MHz": 21.2}, "In2": {"Vzz_1e21_V_per_m2": 6.6, "asymmetry": 0.08, "Vzz_axis": "at right angles to c", "isotope": "115In", "quadrupole_coupling_size_MHz": 123, "highest_NQR_line_MHz": 20.5}}}, "ground_state": {"method": "r²SCAN", "program": "dft", "energy_above_hull_meV_per_atom": 108, "magnetic_order": "none"}, "notes_on_the_results": {"notes": ["In 10²¹ V/m², Vzz comes out as +0.63 (asymmetry 0.00) at Zn. That isn't given as a value, since it changes much with the k-points.", "At In1, a coarser mesh of k-points changes the gradient by 7%.", "At In2, a coarser mesh of k-points changes the gradient by 5%.", "By Löwdin's projections, In1's p orbital along the axis of Vzz holds 0.59 electrons, and the two across it 0.74 each on average; In2's p orbital along the axis of Vzz holds 0.64 electrons, and the two across it 0.76 each on average. These counts move charge from anions to cations, so they compare only between sites with like neighbours, and to about 0.03 electron. In our tests an imbalance of under 0.2 electron followed the gradient poorly.", "At Ca, a coarser mesh of k-points may change the gradient by up to a quarter, or by 0.04 × 10²¹ V/m² where it is small."]}, "run_times": {"this_property": ["r²SCAN single point with electric field gradients (8 atoms, 2,025 k-points): 10 s on 16 vCPUs (AMD EPYC).", "r²SCAN single point with electric field gradients (8 atoms, 10×10×10 k-mesh): 15 s on 4 vCPUs (AMD EPYC).", "r²SCAN single point (8 atoms, 8×8×8 k-mesh): 17 s on 4 vCPUs (AMD EPYC).", "Together these used 4.8 vCPU-minutes."]}}